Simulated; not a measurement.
{"formula": "Sr4Pd3Bi8", "space_group": "P-4m2", "property": "relaxed structure and formation energy", "method": {"name": "r²SCAN+rVV10", "program": "dft"}, "notes": ["A learned potential took the relaxation's first steps, and DFT finished it. No distortion of lower symmetry was looked for, except any that an order of spins or orbitals brings, so the crystal may be unstable against one.", "The values with spin–orbit coupling rest on a further run, with no atom moved. All the others leave it out.", "The hull is built from a list of measured and predicted phases of these elements, in the same method. Most of those were relaxed by a learned potential and then loosely by DFT, which in a few left the potential's cell as it was.", "In our tests the cohesive energies of 22 transition metals missed by 0.4 eV per atom on average, and a compound carries its elements' errors in proportion.", "Without spin–orbit coupling, which lowers free atoms of Tl, Pb, Bi and Po, the cohesive energy is too high.", "The states at the Fermi level are averaged over about 0.1 eV.", "A label such as Sr1 counts that element's sites, in the structure's order.", "The formation energy is relative to fcc Sr (ferromagnetic in r²SCAN+rVV10, unlike the real metal; the moments lower that metal by about 8 meV per Sr atom), fcc Pd (ferromagnetic in r²SCAN+rVV10, unlike the real metal; the moments lower that metal by about 10 meV per Pd atom) and rhombohedral Bi.", "Our list of phases has no other structure of this formula, so none was compared."], "structure": {"cell": {"a": 4.672, "c": 20.531}, "sites": [["Sr", "2g", 0, 0.5, 0.1216], ["Sr", "2g", 0, 0.5, 0.6179], ["Pd", "1a", 0, 0, 0], ["Pd", "1b", 0.5, 0.5, 0], ["Pd", "1c", 0.5, 0.5, 0.5], ["Bi", "2e", 0, 0, 0.2503], ["Bi", "2f", 0.5, 0.5, 0.2512], ["Bi", "2g", 0, 0.5, 0.4368], ["Bi", "2g", 0, 0.5, 0.9284]], "relaxed_in": "r²SCAN+rVV10", "before_relaxation": {"source": "a calculated one from the Alexandria database", "space_group": "P-4m2", "cell": {"a": 4.789, "c": 20.042}, "sites": [["Sr", "2g", 0, 0.5, 0.1204], ["Sr", "2g", 0, 0.5, 0.6158], ["Pd", "1a", 0, 0, 0], ["Pd", "1b", 0.5, 0.5, 0], ["Pd", "1c", 0.5, 0.5, 0.5], ["Bi", "2e", 0, 0, 0.2528], ["Bi", "2f", 0.5, 0.5, 0.2514], ["Bi", "2g", 0, 0.5, 0.4321], ["Bi", "2g", 0, 0.5, 0.9255]]}}, "values": {"formation_energy_eV_per_atom": -0.615, "energy_above_hull_meV_per_atom": 72, "cohesive_energy_eV_per_atom": 3.38, "band_gap_eV": 0.0, "states_at_fermi_level_per_eV_per_atom": 0.59, "unenhanced_sommerfeld_coefficient_mJ_per_K2_per_mol_of_atoms": 1.38, "density_g_per_cm3": 8.68, "volume_Å3_per_atom": 29.88, "magnetic_order": "none", "formation_energy_with_spin_orbit_eV_per_atom": -0.612, "band_gap_with_spin_orbit_eV": 0.0, "states_at_fermi_level_with_spin_orbit_per_eV_per_atom": 0.57, "dimensions_of_bonding": 3, "is_polar": false, "nearest_neighbours_Å": {"Pd–Bi": 2.67, "Bi–Bi": 3.3, "Sr–Pd": 3.36}, "neighbours": {"Sr1": "4 Pd at 3.42 Å and 8 Bi (4 at 3.46, 2 at 3.53 and 2 at 3.54 Å) [1 more Bi at 3.97 Å]", "Sr2": "2 Pd at 3.36 Å and 9 Bi at 3.49 to 3.72 Å", "Pd1 and Pd2": "4 Bi at 2.76 Å, 4 Pd at 3.30 Å and 4 Sr at 3.42 Å", "Pd3": "4 Bi at 2.67 Å and 4 Sr at 3.36 Å", "Bi1 and Bi2": "4 Bi at 3.30 Å and 4 Sr at 3.53 to 3.58 Å", "Bi3": "2 Pd at 2.67 Å (122° apart) and 5 Sr (4 at 3.49 and 1 at 3.72 Å)", "Bi4": "4 Pd at 2.76 Å and 4 Sr at 3.46 Å [1 more Sr at 3.97 Å]"}, "lowest_mixture_of_other_formulas": [{"formula": "Sr2Bi3", "space_group": "Pnna", "share_of_atoms": 0.5, "formation_energy_eV_per_atom": -0.855, "structure_is_from": "the Materials Project"}, {"formula": "Sr2Pd3Bi4", "space_group": "I4/mmm", "share_of_atoms": 0.3, "formation_energy_eV_per_atom": -0.66, "structure_is_by_analogy": true}, {"formula": "PdBi", "space_group": "P6_3/mmc", "share_of_atoms": 0.2, "formation_energy_eV_per_atom": -0.306, "structure_is_from": "the Materials Project"}], "energy_above_that_mixture_meV_per_atom": 72}, "notes_on_the_results": {"notes": ["No lower state came from starting with parallel or opposed spins."], "on_the_method": {"known_error": "On compounds with a large volume per atom in our tests, it missed measured formation enthalpies by 0.06 eV per atom and volumes by 1.7% on average. Its competing phases and elements may have used any of our builds. Put on one zero, their energies agreed within 0.13 meV per atom in nine of ten, but about one magnetic run in fifty ended in another state."}}, "run_times": {"relaxation_and_ground_state": ["The learned potential PET-MAD, first guess at the structure, which DFT may not use (15 atoms): 19 s on 4 vCPUs (AMD EPYC).", "r²SCAN+rVV10 single point, 3 runs (15 atoms): from 20 s (72 k-points, light settings) to 75 s (32 k-points, spin-polarised) on 4 vCPUs (Intel Xeon), summing to 1.9 min.", "r²SCAN+rVV10 single point, 8 runs: from 11 s (15 atoms, 72 k-points, spin-polarised, light settings) to 45 s (30 atoms, 64 k-points, spin-polarised, light settings) on 16 vCPUs, summing to 3.1 min.", "r²SCAN+rVV10 relaxation, 2 runs (15 atoms): 15 s (98 k-points, 6 steps) and 52 s (256 k-points, 5 steps) on 16 vCPUs.", "r²SCAN+rVV10 single point with band energies (15 atoms, 98 k-points, bands at 75 k-points): 62 s on 16 vCPUs (Intel Xeon).", "r²SCAN+rVV10 single point with density of states (15 atoms, 36 k-points, 288-point k-mesh for the density of states): 23 s on 16 vCPUs (Intel Xeon).", "r²SCAN+rVV10+SOC single point with density of states (15 atoms, 36 k-points, 288-point k-mesh for the density of states): 88 s on 16 vCPUs (Intel Xeon).", "Together these used 2.0 vCPU-hours."]}}